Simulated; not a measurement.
{"formula": "Tl2AgGeBr5", "space_group": "Cmc2_1", "property": "electric field gradients and quadrupole couplings", "method": {"name": "r²SCAN+rVV10", "program": "dft", "known_error": "In our tests on 74 crystals, 83 quadrupole couplings of various elements lay typically 10% from the measured ones, and within 25% four times in five, though small ones can be far off."}, "notes": ["The gradients are for atoms at rest. Vzz is the tensor's principal value of largest size. A coupling is the size of eQVzz/h, for the isotope's tabulated quadrupole moment Q (Stone, IAEA, INDC(NDS)-0833, 2021). A site's number counts its element's sites in the structure's order.", "Spin–orbit coupling is left out, which can move the gradients at and beside Tl. In our tests it moved some heavy elements' by next to nothing, and Bi's in Bi₂Se₃ by over half.", "We haven't compared a gradient at Tl1 and Tl2 with measurement, so the known error doesn't cover it.", "The remaining notes are on the crystal's structure and ground state.", "r²SCAN+rVV10 puts Cu's and Ag's filled d levels too high, so such a compound's gap is typically 1 to 2 eV too narrow, and can close."], "caution": "Some of these results are doubtful; see the notes after them.", "values": {"sites": {"Tl1": {"Vzz_1e21_V_per_m2": -7.89, "asymmetry": 0.32}, "Tl2": {"Vzz_1e21_V_per_m2": 5.72, "asymmetry": 0.99}, "Ag": {"Vzz_1e21_V_per_m2": 6.2, "asymmetry": 0.43}, "Ge": {"Vzz_1e21_V_per_m2": -6.46, "asymmetry": 0.17, "isotope": "73Ge", "quadrupole_coupling_size_MHz": 30.6, "highest_NQR_line_MHz": 5.09}, "Br1": {"Vzz_1e21_V_per_m2": -8.94, "asymmetry": 0.01, "Vzz_axis": "at 78° to its shortest bond (to Ag)", "isotope": "79Br", "quadrupole_coupling_size_MHz": 66.7, "highest_NQR_line_MHz": 33.4}, "Br2": {"Vzz_1e21_V_per_m2": -17.6, "asymmetry": 0.47, "Vzz_axis": "at 84° to its shortest bond (to Ge)", "isotope": "79Br", "quadrupole_coupling_size_MHz": 131, "highest_NQR_line_MHz": 68.1}, "Br3": {"Vzz_1e21_V_per_m2": -5.52, "asymmetry": 0.1, "Vzz_axis": "at 35° to its shortest bond (to Ag)", "isotope": "79Br", "quadrupole_coupling_size_MHz": 41.2, "highest_NQR_line_MHz": 20.6}, "Br4": {"Vzz_1e21_V_per_m2": 24.1, "asymmetry": 0.28, "Vzz_axis": "along b (towards a neighbouring Ge)", "isotope": "79Br", "quadrupole_coupling_size_MHz": 180, "highest_NQR_line_MHz": 90.9}, "Br5": {"Vzz_1e21_V_per_m2": 5.15, "asymmetry": 0.53, "Vzz_axis": "at 20° to its shortest bond (to Ag)", "isotope": "79Br", "quadrupole_coupling_size_MHz": 38.4, "highest_NQR_line_MHz": 20.1}}}, "structure": {"cell": {"a": 4.235, "b": 18.935, "c": 13.648}, "sites": [["Tl", "4a", 0, 0.1037, 0], ["Tl", "4a", 0, 0.1268, 0.3942], ["Ag", "4a", 0, 0.4352, 0.2315], ["Ge", "4a", 0, 0.2158, 0.6786], ["Br", "4a", 0, 0.0469, 0.6192], ["Br", "4a", 0, 0.2815, 0.0424], ["Br", "4a", 0, 0.3018, 0.3225], ["Br", "4a", 0, 0.3496, 0.6926], ["Br", "4a", 0, 0.4981, 0.9009]], "relaxed_in": "r²SCAN+rVV10", "starting_structure": "a calculated one from the Alexandria database"}, "ground_state": {"method": "r²SCAN+rVV10", "program": "dft", "energy_above_hull_meV_per_atom": 26, "magnetic_order": "none"}, "notes_on_the_results": {"notes": ["By Löwdin's projections, Br1's p orbital along the axis of Vzz holds 1.85 electrons, and the two across it 1.81 each on average; Br2's p orbital along the axis of Vzz holds 1.87 electrons, and the two across it 1.71 each on average; Br4's p orbital along the axis of Vzz holds 1.60 electrons, and the two across it 1.84 each on average. These counts move charge from anions to cations, so they compare only between sites with like neighbours, and to about 0.03 electron. In our tests such counts followed large changes of a gradient, but not always those of about 10%.", "Where the asymmetry is near 1, Vzz's sign and axis say little.", "The remaining notes are on the crystal's structure and ground state.", "The crystal's relaxation moved far from the starting structure."]}, "run_times": {"this_property": ["r²SCAN+rVV10 single point with electric field gradients (18 atoms, 80 k-points): 34 s on 16 vCPUs (Intel Xeon).", "r²SCAN+rVV10 single point (18 atoms, 80 k-points): 47 s on 16 vCPUs (Intel Xeon).", "Together these used 22 vCPU-minutes."]}}